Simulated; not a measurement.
{"formula": "CaAl2SiO6", "space_group": "C2", "property": "orbital make-up of the electronic states", "method": {"name": "r²SCAN, with Löwdin's projections of the states", "program": "our DFT code", "known_error": "In our tests on 61 crystals, our DFT code and VASP agreed within 0.05 eV on a centre and 1 point on a share nine times in ten, but another choice of orbitals often changes a share by 10 to 60% of itself, and typically moves a centre by 0.1 eV, or by 0.3 for an early metal's d and 0.7 for a metal's p."}, "notes": ["Our DFT code projects the states on free atoms' orbitals, made orthogonal by Löwdin's method, and our own script averages over energy, so counts and shares are approximate.", "A shell's centre is the mean energy of the middle 80% of its filled states, over all its element's atoms, and its marks are the means around their 10% and 90% points. Its count includes its share of the bonds, so a formally empty shell has one too.", "What a shell has below the lowest energy that is counted, as in the 2s bands of N, O and F, is left out, so its count can be short.", "Energies are from the valence-band top, and states are counted down to −12 eV. A shell may have gaps between its marks, so its centre is a mean and needn't be a level. Weight in a distant band can pull a mark far out, and the centre too.", "The shares of the highest filled and the lowest empty state are means over any states that are degenerate with them. Those within 0.3 eV can differ, since a flatter band nearby can outweigh that state.", "The empty d shell of Ca is projected on for the shares, and not for the counts.", "The d shell of Ca is wide enough to take in part of the neighbours' states, so its weight in the filled states can be too high.", "The remaining notes are on the crystal's structure and ground state.", "The gap in r²SCAN is typically 20 to 30% too narrow, by our tests."], "caution": "Some of these results are doubtful; see the notes after them.", "values": {"filled_shells": {"Al 3p": {"electrons_per_atom": 0.7, "centre_eV": -3.91, "lower_mark_eV": -5.9, "upper_mark_eV": -1.7}, "Si 3p": {"electrons_per_atom": 0.9, "centre_eV": -4.78, "lower_mark_eV": -6.0, "upper_mark_eV": -2.6}, "O 2p": {"electrons_per_atom": 5.2, "centre_eV": -2.78, "lower_mark_eV": -5.8, "upper_mark_eV": -0.8}}, "shares_within_0.3_eV_of_the_valence_band_top_percent": {"O 2p": 95, "Al 3p": 2, "Ca 3d": 1, "the rest": 2}, "shares_within_0.3_eV_of_the_conduction_band_bottom_percent": {"Ca 3d": 11, "O 2p": 4, "Al 3p": 3, "Si 3p": 1, "the rest": 81}, "shares_of_the_highest_filled_state_percent": {"O 2p": 96, "Al 3p": 1, "Ca 3d": 1, "the rest": 2}, "shares_of_the_lowest_empty_state_percent": {"Ca 3d": 9, "O 2p": 2, "Al 3p": 1, "Si 3p": 1, "the rest": 87}}, "structure": {"cell": {"a": 9.604, "b": 8.633, "c": 5.281, "beta": 105.93}, "sites": [["Ca", "2a", 0, 0, 0], ["Ca", "2b", 0, 0.3775, 0.5], ["Al", "2a", 0, 0.5996, 0], ["Al", "2b", 0, 0.7789, 0.5], ["Al", "4c", 0.2146, 0.2878, 0.0368], ["Si", "4c", 0.2091, 0.0931, 0.5323], ["O", "4c", 0.0959, 0.7712, 0.8627], ["O", "4c", 0.1134, 0.6071, 0.3825], ["O", "4c", 0.1283, 0.4597, 0.928], ["O", "4c", 0.1389, 0.9244, 0.4458], ["O", "4c", 0.1431, 0.2031, 0.2756], ["O", "4c", 0.1459, 0.1636, 0.7628]], "relaxed_in": "r²SCAN", "starting_structure": "a calculated one from the Open Quantum Materials Database"}, "ground_state": {"method": "r²SCAN", "program": "our DFT code", "energy_above_hull_meV_per_atom": 21, "magnetic_order": "none"}, "notes_on_the_results": {"notes": ["The rest of the states lies in shells that aren't named, such as most elements' outer s, or in no orbital, as between the atoms. At the conduction-band bottom it is so large that the named shells are a poor description. Most metals' empty p shells aren't projected on, so their neighbours' counts and shares take in part of that weight."]}, "run_times": {"this_property": ["Our DFT code, r²SCAN single point with density of states, 2 runs (20 atoms, 80 k-points, 891-point k-mesh for the density of states): 49 to 51 s each on 16 vCPUs (AMD EPYC).", "Of these, the runs added for the analysis of the shells (methods run: r²SCAN) used 13 vCPU-minutes.", "Of these, the runs added for the analysis of the band edges (methods run: r²SCAN) used 14 vCPU-minutes.", "A calculation may also rest on runs that weren't added for it."]}}